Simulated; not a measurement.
{"formula": "AgVO3", "space_group": "C2/m", "property": "effective masses", "method": {"name": "r²SCAN without spin–orbit coupling or phonons, as the bare bands' conductivity masses, averaged over each edge's carriers at 300 K", "program": "The DFT code and BoltzTraP2 26.3.1", "known_error": "We have no test on bands as narrow as its holes', whose masses depend strongly on the functional, and whose real carriers often hop as small polarons, while in our tests the electrons' masses of 12 semiconductors were 8% off HSE06's."}, "notes": ["A carrier's mass is the harmonic mean over directions.", "The distance to the next band is the least at one k-point, among the states within 0.1 eV of the edge.", "Coordinates of k are in the reciprocal axes of the conventional cell.", "The remaining notes are on the crystal's structure and ground state.", "r²SCAN puts Cu's and Ag's filled d levels too high, so such a compound's gap is typically 0.8 to 1.5 eV too narrow, and can close."], "values": {"electron_mass_mₑ": 2.9, "electron_masses_by_direction_mₑ": {"along b": 2.0, "at 9° from a": 2.1, "at 9° from the normal to the ab plane": 21}, "electron_density_of_states_mass_mₑ": 3.7, "effective_density_of_conduction_states_at_300_K_per_cm3": 1.8e+20, "conduction_bottom_at": "zone-boundary point k = (1, 0, 0)", "distance_to_the_next_conduction_band_eV": 0.13, "hole_mass_mₑ": 6.0, "hole_masses_by_direction_mₑ": {"at 4° from [10−1]": 4.1, "along b": 5.8, "at 22° from the normal to the ab plane": 12}, "hole_density_of_states_mass_mₑ": 11, "effective_density_of_valence_states_at_300_K_per_cm3": 9.2e+20, "valence_top_at": "near k = (1, 0.22, −0.5)", "distance_to_the_next_valence_band_eV": 0.0}, "structure": {"cell": {"a": 12.654, "b": 6.539, "c": 6.305, "beta": 94.39}, "sites": [["Ag", "8j", 0.1044, 0.2495, 0.1179], ["V", "4i", 0.1194, 0, 0.5847], ["V", "4i", 0.3452, 0, 0.3496], ["O", "4i", 0.0073, 0, 0.7161], ["O", "4i", 0.2095, 0, 0.3023], ["O", "4i", 0.2159, 0, 0.7692], ["O", "4i", 0.4033, 0, 0.1176], ["O", "8j", 0.1167, 0.2829, 0.5087]], "relaxed_in": "r²SCAN", "starting_structure": "a calculated one from the Open Quantum Materials Database"}, "ground_state": {"method": "r²SCAN", "program": "dft", "energy_above_hull_meV_per_atom": 19, "magnetic_order": "none"}, "notes_on_the_results": {"notes": ["The remaining notes are on the crystal's structure and ground state.", "The crystal lies 19 meV per atom above another structure of this formula, one from the Materials Project in space group Cm."]}, "run_times": {"this_property": ["r²SCAN single point with band energies, 5 runs (20 atoms, 48 k-points): from 12 s (bands at 53 k-points) to 46 s (bands at 320 k-points) on 16 vCPUs (Intel Xeon), summing to 2.3 min.", "r²SCAN single point with band energies (20 atoms, 48 k-points, bands at 1 k-point): 20 s on 4 vCPUs (Intel Xeon).", "BoltzTraP2, band interpolation and Boltzmann transport (20 atoms, 12 bands, 381 irreducible k-points): 7 s on 4 vCPUs (Intel Xeon).", "Together these used 38 vCPU-minutes."]}}